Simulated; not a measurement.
{"formula": "LaAlO3", "space_group": "R-3c", "property": "a dopant's or impurity's charge states, levels and formation energy", "of": {"defect": "interstitial Na"}, "series": ["Guests between the atoms in LaAlO3 (R-3c)", "Na between the atoms in different crystals"], "results": {"r²SCAN": {"method": {"name": "r²SCAN supercell at one k-point, searched from several starting structures in PBEsol, corrected for its size, and set against HSE06's band edges, with the energies of the states that are stable or nearly so from a larger supercell of 200 atoms", "program": "VASP 6.6.1 for the supercells and the alignment of the band edges, and our DFT code for the host's permittivities, gap in HSE06 and competing phases, with our own scripts for the search, the relaxations and the size correction", "known_error": "As it's run here, against 10 measured levels of interstitials (all in Si or Ge), this method was 0.08 eV off on average, or 7% of the gap (18% at worst), where guessing mid-gap is 27% off. Any that it didn't find in the gap (2) count as at its edge. That passed our mark. The tests of the method as it's run here weren't blind: the calculation, and our rules for which values count, were refined after results on those cases had been seen, though nothing was fitted to them. Formation energies were checked only for 8 interstitial 3d metals in Si, and were 0.43 eV (16%) from measured ones on average, and mostly too low.", "formation_energies": "They are VASP's, all raised by 0.03 eV, which is our DFT code's difference from it on single points at a charge of +1, each with its own elements. That is because VASP's PAW files here are lighter."}, "values": {"host_band_gap_in_HSE06_eV": 5.32, "stable_charges": [1, 0], "further_charges_may_be_stable": true, "transition_levels": [{"charges": "+1/0", "above_valence_band_eV": null, "below_conduction_band_eV": null}], "formation_energy_with_fermi_level_at_valence_band_top_eV": {"+1": 1.74, "0": null}, "formation_energy_with_fermi_level_in_mid_gap_eV": 4.4, "growth_for_these_energies": {"favours_the_defect": "most", "chemical_potentials_from_elements_at_0_K_eV": {"Na": 0.0}, "in_equilibrium_with": ["elemental Na"]}, "unpaired_electrons": {"+1": 0, "0": 1}}, "bader_charges": {"method": "Bader's partition of r²SCAN's density in our DFT code, on VASP's structures and spins, in units of e. They are usually much smaller than formal charges.", "by_the_cell's_charge": {"+1": {"guest": 0.81, "nearest_neighbours": [{"element": "La", "count": 2, "mean_charge": 2.06, "in_the_perfect_crystal": 2.15}, {"element": "O", "count": 4, "mean_charge": -1.6, "in_the_perfect_crystal": -1.58}]}}}, "second_code": {"method": "Our DFT code repeated the stable states in r²SCAN as single points on VASP's structures and spins, with its own PAW files and its own energies of the elements. It then searched each for a lower electronic state, with the spin free and the atoms held. The structures, the band edges, any change in a larger supercell and any hydrogen-like estimate are taken from the first calculation, so those aren't checked. For a localised carrier only the closed shell at its structure was repeated, since its energy is taken from that.", "formation_energy_from_the_elements_in_mid_gap": {"VASP_eV": 4.37, "dft_eV": 4.4, "difference_as_percent": 0.6}, "search_by_charge": {"+1": "It found no state more than 0.05 eV lower."}}}, "HSE06": {"method": {"name": "HSE06 supercell at one k-point, with the atoms relaxed from where r²SCAN left them after a search in PBEsol, and corrected for its size, with r²SCAN's changes of energy in a larger supercell of 200 atoms", "program": "Our DFT code, after the semilocal runs in VASP 6.6.1, with our own scripts for the search, the relaxations and the size correction", "known_error": "As it's run here, against 9 measured levels of interstitials (all in Si or Ge), this method was 0.13 eV off on average, or 12% of the gap (28% at worst), where guessing mid-gap is 26% off. Any that it didn't find in the gap (2) count as at its edge. That missed our pass mark, since it lacked over a fifth of the levels. It gave no value for 1 more. The tests of the method as it's run here weren't blind: the calculation, and our rules for which values count, were refined after results on those cases had been seen, though nothing was fitted to them."}, "values": {"host_band_gap_eV": 5.48, "stable_charges": null, "transition_levels": [{"charges": "+1/0", "above_valence_band_eV": null, "below_conduction_band_eV": null}]}}, "DD-RSH-CAM": {"method": {"name": "DD-RSH-CAM supercell at one k-point, with the atoms relaxed from where r²SCAN left them after a search in PBEsol, and corrected for its size, with r²SCAN's changes of energy in a larger supercell of 200 atoms", "program": "Our DFT code, after the semilocal runs in VASP 6.6.1, with our own scripts for the search, the relaxations and the size correction", "known_error": "As it's run here, against 9 measured levels of interstitials (all in Si or Ge), this method was 0.23 eV off on average, or 20% of the gap (54% at worst), and mostly too high, where guessing mid-gap is 26% off. Any that it didn't find in the gap (2) count as at its edge. That missed our pass mark, since it lacked over a fifth of the levels. It gave no value for 1 more. The tests of the method as it's run here weren't blind: the calculation, and our rules for which values count, were refined after results on those cases had been seen, though nothing was fitted to them."}, "values": {"host_band_gap_eV": 6.42, "stable_charges": null, "transition_levels": [{"charges": "+1/0", "above_valence_band_eV": null, "below_conduction_band_eV": null}]}}}, "agreement": "This defect has settled charges or levels only in r²SCAN, so no other functional confirms them.", "formation_energy_from_the_elements_in_mid_gap": {"about": "The guest comes from its element at 0 K, and any atom that it replaces returns to its own, so no compound limits their chemical potentials. The Fermi level is in the middle of HSE06's gap, and each method has its own lowest charge there. The elements have r²SCAN's structures and magnetic orders in each method, but for weak moments and moves worth under 0.05 eV, and any change that r²SCAN found in a larger supercell is added in each. Unless it's noted otherwise, the r²SCAN and rev-vdW-DF2 values are VASP's, shifted by our DFT code's difference from it on single points in r²SCAN. The HSE06 value comes from the same code and supercells as its levels, with no dispersion forces. The rev-vdW-DF2 value comes from single points in VASP on r²SCAN's structures and spins, at each charge within 0.5 eV of the lowest in r²SCAN. HSE06's and rev-vdW-DF2's formation energies haven't been checked against measurements.", "r²SCAN": {"program": "VASP, shifted towards our DFT code", "charge": 1, "energy_eV": 4.4}, "HSE06": {"program": "our DFT code", "charge": 1, "energy_eV": 4.56, "by_charge_with_fermi_level_at_valence_band_top_eV": {"+1": 1.82}}, "rev-vdW-DF2": {"program": "VASP, shifted towards our DFT code", "charge": 1, "energy_eV": 4.61}, "agreement": {"on_the_sign": "they agree", "spread_eV": 0.21, "spread_as_percent_of_the_mean_size": 5}}, "explaining_quantities": {"about": "These are for the first supercell, and the charges that came out stable, except those whose energy is only an estimate. Each functional relaxes from the last one's structure, and stops once it's predicted to gain under 8 meV more (16 in r²SCAN, after its first step), so distances may be a few hundredths of an Å off its own minimum, or still the last one's. One k-point can split bonds that should be equal, by as much as 6% for a soft centre in a narrow gap, and so a splitting of that size doesn't show a real distortion. A guest's move off its site may be false too. Orbitals are Kohn–Sham ones at the supercell's one k-point, which misses the band edges, and count from that functional's own valence-band top with no correction for the cell's charge, so they aren't transition levels. The nearest atoms needn't all be bonded.", "host_band_edges_on_r²SCAN's_structure_with_the_mean_potentials_aligned": {"r²SCAN": {"valence_band_top_eV": 0.0, "conduction_band_bottom_eV": 4.39}, "HSE06": {"valence_band_top_eV": -0.78, "conduction_band_bottom_eV": 4.54}}, "host_static_permittivity_in_r²SCAN_principal_values": [26.1, 26.1, 29.2], "r²SCAN": {"moments_and_shares": "within VASP's atomic spheres", "by_charge": {"+1": {"nearest_atoms_Å": {"O": [2.03, 2.03, 2.03, 2.03], "La": [2.41, 2.43]}, "largest_move_of_a_host_atom_Å": 0.55, "the_cell's_moment_μB": 0, "highest_filled_orbital": {"eV": -0.1, "percent_on_the_guest": 0}, "lowest_empty_orbital": {"eV": 4.54, "percent_on_the_guest": 1}}, "0": {"is_settled": false, "nearest_atoms_Å": {"O": [2.03, 2.04, 2.05, 2.06], "La": [2.41, 2.5]}, "largest_move_of_a_host_atom_Å": 0.71, "percent_of_the_trapped_carrier_on_the_guest": 1}}}, "HSE06": {"moments_and_shares": "Hirshfeld's and Voronoi's, in our DFT code", "by_charge": {"+1": {"is_settled": false, "nearest_atoms_Å": {"O": [2.03, 2.03, 2.03, 2.03], "La": [2.42, 2.45]}, "largest_move_of_a_host_atom_Å": 0.55, "the_cell's_moment_μB": 0, "highest_filled_orbital": {"eV": -0.1, "percent_on_the_guest": 0}, "lowest_empty_orbital": {"eV": 5.62, "percent_on_the_guest": 2}}, "0": {"is_settled": false, "nearest_atoms_Å": {"O": [2.03, 2.04, 2.06, 2.06], "La": [2.43, 2.53]}, "largest_move_of_a_host_atom_Å": 0.74, "the_cell's_moment_μB": 1, "moment_on_the_guest_μB": 0.02, "highest_filled_orbital": {"eV": 4.84, "percent_on_the_guest": 4}, "lowest_empty_orbital": {"eV": 5.75, "percent_on_the_guest": 2}}}}, "DD-RSH-CAM": {"moments_and_shares": "Hirshfeld's and Voronoi's, in our DFT code", "by_charge": {"+1": {"is_settled": false, "nearest_atoms_Å": {"O": [2.02, 2.02, 2.03, 2.03], "La": [2.42, 2.45]}, "largest_move_of_a_host_atom_Å": 0.55, "the_cell's_moment_μB": 0, "highest_filled_orbital": {"eV": -0.12, "percent_on_the_guest": 0}, "lowest_empty_orbital": {"eV": 6.64, "percent_on_the_guest": 2}}, "0": {"is_settled": false, "nearest_atoms_Å": {"O": [2.03, 2.03, 2.05, 2.05], "La": [2.44, 2.53]}, "largest_move_of_a_host_atom_Å": 0.74, "the_cell's_moment_μB": 1, "moment_on_the_guest_μB": 0.02, "highest_filled_orbital": {"eV": 5.23, "percent_on_the_guest": 4}, "lowest_empty_orbital": {"eV": 6.76, "percent_on_the_guest": 2}}}}}, "structure": {"host": {"relaxed_in": "r²SCAN", "relaxed_by": "our DFT code", "cell": {"a": 5.369, "c": 13.111}, "sites": [["La", "6a", 0, 0, 0.25], ["Al", "6b", 0, 0, 0], ["O", "18e", 0.47, 0, 0.25]], "starting_structure": "a measured one from the Crystallography Open Database"}, "defect_in_r²SCAN": {"supercell_vectors_Å": [[-5.369, 3.1, 8.74], [-5.369, -3.1, -8.74], [0.0, -6.199, 8.74]], "the_16_nearest_atoms_from_the_guest_by_charge_Å": {"+1": [["O", 0.14, -1.57, -1.28], ["O", 1.57, -0.73, 1.05], ["O", -1.51, 0.79, -1.1], ["O", -0.07, 1.62, 1.22], ["La", -1.72, -0.98, 1.38], ["La", 1.72, 1.01, -1.39], ["Al", -1.33, -0.75, -2.22], ["Al", 1.39, -2.31, -0.02], ["Al", 1.38, 0.8, 2.18], ["Al", -1.34, 2.36, -0.02], ["O", -0.12, -2.87, 1.08], ["O", 0.15, 2.94, -1.12], ["O", 0.07, -0.16, 3.24], ["O", -2.57, -1.68, -1.05], ["O", -0.05, 0.2, -3.3], ["O", 2.62, 1.74, 1.04]], "0, not settled": [["O", 1.69, -0.63, 0.93], ["O", 0.26, -1.47, -1.39], ["O", -1.35, 0.91, -1.24], ["O", 0.07, 1.74, 1.09], ["La", -1.73, -0.95, 1.38], ["La", 1.75, 1.07, -1.44], ["Al", 1.49, -2.23, -0.12], ["Al", -1.23, -0.66, -2.31], ["Al", 1.47, 0.9, 2.08], ["Al", -1.23, 2.43, -0.11], ["O", 0.0, -2.79, 0.98], ["O", -2.47, -1.55, -1.13], ["O", 0.14, -0.05, 3.13], ["O", -2.64, 1.72, 0.99], ["O", 0.22, 3.09, -1.21], ["O", 2.75, 1.83, 0.97]]}}}, "notes": {"on all the methods": ["Charges from +1 to −1 were calculated, in a supercell of 80 atoms whose images lie 10.7 Å apart. There, at one mean-value k-point, away from Γ, VASP relaxed 20 defect structures with PBEsol, and then, with r²SCAN, the best at each charge that the defect held. A relaxation stops, often at its first step in the second functional, once it is predicted to gain under 4 meV more in the first or 8 meV in the second (16 after its first step), and that gain is counted. One that runs out of steps may have up to 50 meV left. The size correction (after Kumagai and Oba) uses a static permittivity of 26 to 29 by axis. Of the structures in PBEsol, 12 began from random places, at a charge of +1. Where PBEsol left other forms near the best there, the lowest few were relaxed in r²SCAN too. That stage found no clearly lower state that is counted. Since the first supercell's size can decide between close structures, one more of them, at a charge of +1, was relaxed in r²SCAN in a larger one too. No clearly lower state came of that.", "Much of the conduction-band bottom lies on La, whose 4f levels r²SCAN misplaces, so the defect's levels are less sure than usual.", "Only its likeliest places and some random ones were calculated, so a lower one may have been missed.", "A guest that takes a host atom's site, and leaves that atom between the others, can count as this defect too, but the search often misses such forms. The values aren't compared with those of the two as separate defects, which may cost less.", "Only the nearest neighbours are listed, so longer bonds may be left out.", "Every value leaves out spin–orbit coupling, which in r²SCAN hardly changes the host's gap.", "The host was relaxed with its symmetry kept. On a coarser k-mesh that both codes took, VASP's gap with the supercell's PAW files differs from our DFT code's in HSE06 by +0.005 eV (+0.1%), and in DD-RSH-CAM by +0.012 eV (+0.2%).", "DD-RSH-CAM's share of exact exchange comes from the electronic permittivity in r²SCAN, and wasn't made self-consistent. Fitted to the screening in the random-phase approximation on r²SCAN's bands, its inverse range is 1.53 Å⁻¹.", "The search can still miss a lower structure. In 91 settled defects of a random sample, twelve further random starting structures at each charge that they held lowered the least energy at some Fermi level by over 0.1 eV in 11, in r²SCAN's first supercell. The median of those falls was 0.4 eV (17% of the gap), and the largest 1.9 eV. Counting unstable charges too, 27 of 424 states fell by over 0.1 eV. This record's values include no such further random structures.", "To scale any error here, 0.1 eV is 1.9% of this crystal's gap in HSE06. The tests and other runs of ours that the methods' notes cite mostly used earlier builds of the programs."], "on r²SCAN": ["Aligned by the mean electrostatic potential, HSE06's valence-band top lies 0.78 eV below r²SCAN's, and its conduction-band bottom 0.14 eV above r²SCAN's, whose gap is 4.39 eV with the supercell's settings. Unless it is said below, a deep level stays put while those edges move, so its depth changes by that edge's shift.", "With r²SCAN, VASP also relaxed the states that are stable or nearly so in a larger supercell, of 200 atoms whose images lie 14.2 Å apart, and corrected them likewise. That changed their energies by +0.03 eV at +1 and +0.02 eV at 0 with the electron trapped. The results include those changes, while the structures and the relaxation that follows a capture are the first cell's. Any other charge takes the change of the nearest one that was repeated without a trapped carrier. Counting from the valence-band top, the first cell alone gave (+1/0) at 4.73 eV. Not all of that is settled.", "It isn't known whether the defect can turn negative.", "At a charge of +1, it has 4 O at 2.03 Å and 2 La at 2.42 Å. At a charge of 0 the defect has the localised electron. It is shared by two La, which close from 3.37 to 3.16 Å and hold 46% and 35% of its orbital.", "The following capture's numbers are only for information, and aren't settled, since the energy of one of its two charges isn't. At a charge of 0 the defect can capture a hole from the valence-band top, which frees 4.72 eV. The atoms then move, by 2.8 amu^½ Å in mass-weighted distance, and give 0.78 eV to phonons, so the emission peaks at 3.94 eV. Of that relaxation, 0.36 eV is the correction for the cell's size, mostly for the ions' polarisation beyond it. The motion and its forces are only those within the cell. By the forces that set off that motion, the phonons' mean energy is 58 meV, and so the Huang–Rhys factor is 14. That makes the band 0.50 eV wide at half its height in the cold, and 0.56 eV at 300 K. The two states' parabolas cross 5.0 eV up, which is the classical barrier to capture without light. Any error in HSE06's gap passes into these energies.", "At a charge of 0 the electron settles on La, whose empty 4f levels r²SCAN puts too low, so that charge's energy and levels aren't settled.", "These numbers aren't settled, and are only for information. With the Fermi level at the valence-band top, the formation energy came out at 6.46 eV at a charge of 0. A localised carrier's energy is from an orbital of the distorted cell without it, and moves with its band edge from r²SCAN to HSE06. Counted from the valence-band top, the runs put the level (+1/0) at 4.72 eV.", "HSE06 often makes so wide a gap too narrow, by a few tenths of an eV or, in the widest, by over 2 eV, so levels may lie further from one edge or both than is given, and one just inside the true gap may be missed. The edges' error also passes into the formation energies of charged states, and of those with a shallow or localised carrier.", "The chemical potentials rest on energies at 0 K in r²SCAN, by our DFT code, of the elements, the host and any competing phases, each relaxed within its symmetry and searched for lower magnetic states in small cells. Those phases were picked from lists of known and predicted crystals by earlier calculations and learned potentials' estimates, so one may have been missed. Unmeasured cells that seem to be only the host with a little of the guest weren't counted."], "on HSE06": ["Our DFT code then relaxed the perfect cell and two of the defect's structures in HSE06, on the same lattice. The perfect cell's atoms moved by up to 0.03 Å, which gained 0.03 eV, and the defect's structures were given the same moves beforehand. The valence-band top and the gap of 5.48 eV are HSE06's by our DFT code for the crystal's own cell, whose atoms were relaxed likewise, but on a k-mesh and with its symmetry kept. That widened the gap by 0.16 eV.", "The study in r²SCAN has these doubts. At a charge of 0 the electron settles on La, whose empty 4f levels r²SCAN puts too low, so that charge's energy and levels aren't settled. The hybrid started only from its structures, so a level beside a charge of 0 isn't settled here either.", "At each structure's end our DFT code searched for a lower electronic state, with the net spin free. The atoms were held in that search, so it can miss a state that is lower only once they have moved. For the states that count it found none more than 0.03 eV lower.", "With r²SCAN, VASP also relaxed the states that are stable or nearly so in a larger supercell, of 200 atoms whose images lie 14.2 Å apart, and corrected them likewise. That changed their energies by +0.03 eV at +1 and +0.02 eV at 0. HSE06 wasn't run in that cell, and its energies at those charges are given the same changes. Any other charge takes the change of the nearest one that was repeated without a trapped carrier. Where its own electron is spread and not trapped, that state takes the change of the one without it.", "As the Fermi level rises through the gap, the defect's charge seems to go from +1 to 0. (+1/0) isn't settled, and came out 5.26 eV above the valence-band top and 0.22 eV below the conduction-band bottom. No negative state was found to be stable in the gap (but no starting structure put a second electron into the first one's distortion).", "Counting from the valence-band top, the study from r²SCAN's energies, in HSE06's gap of 5.32 eV on r²SCAN's structure, has (+1/0) at 4.72 eV. That study's energy at a charge of 0 isn't plain r²SCAN's, whose self-interaction tends to spread a carrier. The trapped electron's energy is taken from its orbital, as calculated in the same structure without that carrier. Not all of that study's levels are settled.", "At a charge of +1, it has 4 O at 2.03 Å and 2 La at 2.42 to 2.45 Å. At a charge of 0, with one unpaired electron and 55% of the atoms' spin on two La, it has 4 O at 2.05 Å and 1 La at 2.43 Å, and one La atom has moved 0.7 Å away from it.", "The defect's own relaxation in HSE06 gained 0.03 eV at +1 and 0.05 eV at 0. With self-interaction taken out, the study in r²SCAN traps an electron 0.60 eV from the conduction-band bottom, at a charge of 0. Methods can differ by half an eV or more on such a carrier, even on one structure.", "The following capture's numbers are only for information, and aren't settled, since its level isn't. At a charge of 0 the defect can capture a hole from the valence-band top, which frees 5.26 eV. The atoms then move, by 2.9 amu^½ Å in mass-weighted distance, and give 0.62 eV to phonons, so the emission peaks at 4.64 eV. Of that relaxation, 0.26 eV is the correction for the cell's size, mostly for the ions' polarisation beyond it. The motion and its forces are only those within the cell. By the forces that set off that motion, the phonons' mean energy is 57 meV, and so the Huang–Rhys factor is 11. That makes the band 0.44 eV wide at half its height in the cold, and 0.49 eV at 300 K. The two states' parabolas cross 8.8 eV up, which is the classical barrier to capture without light. Any error in HSE06's gap passes into these energies.", "HSE06 often makes so wide a gap too narrow, by a few tenths of an eV or, in the widest, by over 2 eV, so levels may lie further from one edge or both than is given, and one just inside the true gap may be missed."], "on DD-RSH-CAM": ["Our DFT code then relaxed the perfect cell and two of the defect's structures in DD-RSH-CAM, on the same lattice. The perfect cell's atoms moved by up to 0.02 Å, which gained 0.02 eV, and the defect's structures were given the same moves beforehand. The valence-band top and the gap of 6.42 eV are DD-RSH-CAM's by our DFT code for the crystal's own cell, whose atoms were relaxed likewise, but on a k-mesh and with its symmetry kept. That widened the gap by 0.10 eV. DD-RSH-CAM's share of exact exchange falls from 100% at short range to 23% at long range, which is the inverse of the crystal's electronic permittivity, and is half way between at 0.3 Å.", "The study in r²SCAN has these doubts. At a charge of 0 the electron settles on La, whose empty 4f levels r²SCAN puts too low, so that charge's energy and levels aren't settled. The hybrid started only from its structures, so a level beside a charge of 0 isn't settled here either.", "At each structure's end our DFT code searched for a lower electronic state, with the net spin free. The atoms were held in that search, so it can miss a state that is lower only once they have moved. For the states that count it found none more than 0.03 eV lower.", "With r²SCAN, VASP also relaxed the states that are stable or nearly so in a larger supercell, of 200 atoms whose images lie 14.2 Å apart, and corrected them likewise. That changed their energies by +0.03 eV at +1 and +0.02 eV at 0. DD-RSH-CAM wasn't run in that cell, and its energies at those charges are given the same changes. Any other charge takes the change of the nearest one that was repeated without a trapped carrier. Where its own electron is spread and not trapped, that state takes the change of the one without it.", "As the Fermi level rises through the gap, the defect's charge seems to go from +1 to 0. (+1/0) isn't settled, and came out 5.99 eV above the valence-band top and 0.43 eV below the conduction-band bottom. No negative state was found to be stable in the gap (but no starting structure put a second electron into the first one's distortion).", "Counting from the valence-band top, the study from r²SCAN's energies, in HSE06's gap of 5.3 eV, has (+1/0) at 4.72 eV. That puts (+1/0) 0.60 eV below HSE06's conduction-band bottom. That study's energy at a charge of 0 isn't plain r²SCAN's, whose self-interaction tends to spread a carrier. The trapped electron's energy is taken from its orbital, as calculated in the same structure without that carrier. Not all of that study's levels are settled.", "At a charge of +1, it has 4 O at 2.03 Å and 2 La at 2.42 to 2.45 Å. At a charge of 0, with one unpaired electron and 54% of the atoms' spin on two La, it has 4 O at 2.04 Å and 1 La at 2.44 Å, and one La atom has moved 0.7 Å away from it.", "The defect's own relaxation in DD-RSH-CAM gained 0.03 eV at +1 and 0.05 eV at 0. With self-interaction taken out, the study in r²SCAN traps an electron 0.60 eV from the conduction-band bottom, at a charge of 0. Methods can differ by half an eV or more on such a carrier, even on one structure.", "The following capture's numbers are only for information, and aren't settled, since its level isn't. At a charge of 0 the defect can capture a hole from the valence-band top, which frees 5.99 eV. The atoms then move, by 2.9 amu^½ Å in mass-weighted distance, and give 0.64 eV to phonons, so the emission peaks at 5.35 eV. Of that relaxation, 0.25 eV is the correction for the cell's size, mostly for the ions' polarisation beyond it. The motion and its forces are only those within the cell. By the forces that set off that motion, the phonons' mean energy is 57 meV, and so the Huang–Rhys factor is 11. That makes the band 0.45 eV wide at half its height in the cold, and 0.50 eV at 300 K. The two states' parabolas cross 11.2 eV up, which is the classical barrier to capture without light. Any error in DD-RSH-CAM's gap passes into these energies.", "In our tests on oxides of Zn, Cd or main-group metals, DD-RSH-CAM's gap was usually wider than the measured one, in nine of them by 0.7 eV on average. So this gap may be too wide, and levels may lie nearer one edge or both than is given."]}, "run_times": ["HSE06 single point, with a search for lower states, in our DFT code, 2 runs (80 to 81 atoms): 133 to 293 s each on 8 vCPUs (AMD EPYC).", "HSE06 relaxation, with a search for lower states, in our DFT code, 3 runs (80 to 81 atoms): 655 to 993 s each on 8 vCPUs (AMD EPYC, Intel Xeon).", "HSE06 band edges of the host in our DFT code (10 atoms): 9 s on 16 vCPUs (AMD EPYC).", "HSE06 relaxation of the host's own cell in our DFT code (10 atoms): 35 s on 8 vCPUs (Intel Xeon).", "HSE06 band edges of the host in our DFT code (10 atoms): 36 s on 8 vCPUs (Intel Xeon).", "DD-RSH-CAM single point, with a search for lower states, in our DFT code, 2 runs (80 to 81 atoms): 229 to 1,126 s each on 8 vCPUs (AMD EPYC, Intel Xeon).", "DD-RSH-CAM relaxation, with a search for lower states, in our DFT code, 3 runs (80 to 81 atoms): 935 to 1,397 s each on 8 vCPUs (AMD EPYC, Intel Xeon).", "DD-RSH-CAM band edges of the host in our DFT code (10 atoms): 19 s on 16 vCPUs (AMD EPYC).", "DD-RSH-CAM relaxation of the host's own cell in our DFT code (10 atoms): 54 s on 8 vCPUs (Intel Xeon).", "DD-RSH-CAM band edges of the host in our DFT code (10 atoms): 38 s on 8 vCPUs (AMD EPYC).", "HSE06 single point of a reference in our DFT code (1 atoms): 18 s on 8 vCPUs (AMD EPYC).", "r²SCAN single point, with a search for lower states, in our DFT code, 3 runs (80 to 81 atoms): 61 to 75 s each on 8 vCPUs (Intel Xeon).", "r²SCAN single point of a reference in our DFT code (1 atoms): 4 s on 8 vCPUs (AMD EPYC)."]}